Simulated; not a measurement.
{"property": "binding of a point defect to a dislocation", "host": "GaAs", "host_structure": "zinc-blende", "dislocation": "Lomer edge dislocation", "burgers_vector": "1/2⟨110⟩, 4.01 Å long", "line": "⟨110⟩", "glide_plane": "{001}", "core": "Ga core", "form": "5/7 ring (rings as seen along the line)", "defect": "Ge in place of Ga", "series": ["Substitutes for Ga, and its vacancy, at the Lomer edge dislocation (Ga core) in GaAs, by defect", "Ge in place of Ga at the dislocations of GaAs, by dislocation"], "definition": "The defect's energy in the perfect crystal less that at its best place found at the core, each over the same cell without it, so that a positive value means attraction. The defect is defined by the atoms added and removed, and may take any shape. The main value has the Fermi level 47% of the way up each method's own gap, which is about as near to the middle as the clean cores stay neutral in HSE06, and on each side the charge that HSE06 makes stable there, among those found. The cores' own bands keep their filling.", "cell": "A periodic cell of 560 atoms, 16.0 Å long along the line, has two straight dislocations of opposite sign. Each lies 20 Å from the nearest other, and the cell was strained to cancel its mean stress, except along the line. The two cores are chemically unlike, and can carry opposite charges, which shifts each one's electrostatic potential. One dislocation takes the defect.", "method": "Plane-wave PAW DFT in our DFT code, at 0 K, with no vibrations or spin–orbit coupling. Every run has a cutoff of 330 eV (the middle of its fade, and below the program's default for many elements), with our DFT code's larger frozen core for As, and Gaussian smearing of 0.01 eV. r²SCAN relaxed the structures, at its own lattice. The values in HSE06 and a dielectric-dependent r²SCAN hybrid (8.6% exact exchange, which is 1/ε∞ in r²SCAN) are single points on those. Each supercell's energy follows our DFT code's search for lower electronic states, magnetic ones included. The reference is a perfect supercell of 576 atoms with the same length along the line. Forces are under 0.02 eV/Å, at the k-point (¼, ¼, ¼). Charged cells have Kumagai and Oba's correction, with r²SCAN's static permittivity (a mean of 13.7), and the two cells are aligned by the potential at the atoms farthest from the cores. A charge counts only where our own test finds its carriers bound to the defect, and not spread through the cell or along a core. A carrier that only a hybrid's own relaxation would trap is missed.", "search": "At the core the learned potential PET-MAD made 54 relaxations, from unlike sites and from random leaps. At each charge of the main search another learned potential relaxed 32 starts. DFT relaxed 9 structures: the lowest of those and some sites picked for their strain or bonding, and at other charges its own lowest and some with a bond opened. The perfect crystal was searched likewise, with 6 in DFT.", "known_errors": "This kind of calculation missed its small check against measurements. In Si, r²SCAN binds neutral O 44% and neutral B 90% more strongly than measured, and neutral Au 53% more weakly, though measurements average over sites. A weaker check of sites, mostly against images of nitride alloys, passed with 9 of 10: in eight cases in GaN, AlN and diamond (four from one experiment) r²SCAN puts the solute on the observed side of the core, as its size alone would, and in GaN it picks the dislocation that gathers more Al, but not the one that gathers more Mg. Binding energies in other hosts, and the charge levels, are unchecked. In 15 repeats, a cell with 1.8 times the atoms changed r²SCAN's binding by 0.025 eV (3%) on average, and by up to 0.08 eV (20%) for a charged dopant in GaAs. In 5, a longer line changed it by 0.016 eV (1%) on average. In 29 random cases, two searches from different seeds, one twice as wide and neither with exchanges of atoms, gave main values within 0.05 eV in 25. For a vacancy and an interstitial in SiC they differed by 0.6 and 0.7 eV (19 and 66%). In 6 cases the energy at some charge differed by over 0.1 eV, so the other charges and the levels are less sure. On 67 bindings in 14 semiconductors, r²SCAN in VASP differed by 0.024 eV (2%) on average, and at most by 0.18 eV (43%), for Cu in InP. That leaves out five in which VASP ended in another spin state, and those in which it gave no value. In 58 tests of r²SCAN, PBEsol and RPBE on small cells, these settings gave forces within 0.5% of those at 600 eV with the default cores.", "doubts": ["A charged defect's binding here includes the electrostatic potential of a charged line, which depends on the distance to the other core, and in a real crystal on its screening.", "Some of these results are doubtful; see the notes after them."], "charge": {"at_the_core": 1, "in_the_perfect_crystal": 1}, "binding_energy_eV": {"r²SCAN": 1.01, "HSE06": 1.05, "dielectric-dependent r²SCAN hybrid": 1.05}, "agreement": "All find attraction. They span 0.04 eV, or 4% of their mean size.", "by_charge": {"+1": {"r²SCAN at the core": "3 As + 1 Ga at 2.43–2.51 Å, 0.0 μB", "r²SCAN in the perfect crystal": "4 As at 2.46 Å, 0.0 μB", "binding_eV": {"r²SCAN": 1.01, "HSE06": 1.05}}, "0": {"r²SCAN at the core": "leaves electrons in a band", "r²SCAN in the perfect crystal": "4 As at 2.51–2.52 Å, 1.0 μB, and metastable, as freeing carriers to a band gains 0.29 eV"}, "−1": {"r²SCAN at the core": "leaves electrons in a band", "r²SCAN in the perfect crystal": "4 As at 2.53–2.54 Å, 0.0 μB, and metastable, as freeing carriers to a band gains 0.75 eV"}}, "charge_levels": {"about": "Transitions between the charges that count, in eV above the perfect crystal's valence edge, so with no shallow, hydrogen-like ones. HSE06 has only the charges that r²SCAN makes stable in or near its gap, at the core or in the crystal. The core's are given only within the window in which the clean core stays neutral, as judged by the clean array's bands and by opening a bond to trap two carriers.", "r²SCAN": {"crystal's_gap": 0.96, "in_the_perfect_crystal": "none found", "window": [0.24, 0.37], "at_the_core": "none found", "binding_eV_with_the_Fermi_level_at_the_window's_ends": [1.01, 1.01]}, "HSE06": {"crystal's_gap": 1.36, "in_the_perfect_crystal": "none found", "window": [0.28, 0.69], "at_the_core": "none found", "binding_eV_with_the_Fermi_level_at_the_window's_ends": [1.05, 1.05]}}, "by_place": {"about": "r²SCAN's binding at each unlike place that it relaxed, with the charge +1 there and in the perfect crystal. ", "columns": ["x from the core's middle (Å)", "y", "the clean site's volume (% over the crystal's)", "nearest atoms", "binding (eV)"], "rows": [[1.2, -1.7, 1.9, "3 As + 1 Ga at 2.43–2.51 Å", 1.01], [0.0, -4.4, -10.6, "4 As at 2.37–2.41 Å", 0.83], [0.0, 4.2, 11.0, "4 As at 2.52–2.57 Å", 0.03], [-10.1, 7.5, 0.0, "4 As at 2.43–2.48 Å", -0.01, "between the dislocations"]]}, "structures_in_r²SCAN": {"about": "Of the main states. Atoms are given in Å from the guest, with z along the line, and at the core y normal to {001}. The crystal's nearest neighbours are 2.45 Å apart. A Löwdin charge depends on its basis, and suits only a comparison of the two places.", "clean_core": {"period_ang": 4.01, "in_8.02_ang_of_line": {"rings_of_3_4_5_or_7_atoms": {"5": 4, "7": 4}, "atoms_without_their_four_usual_neighbours": {"Ga bonded to 3 As and 1 Ga": 4}}, "shortest_and_longest_bonds_ang": {"Ga–As": [2.37, 2.71], "Ga–Ga": [2.43, 2.44]}, "least_and_greatest_bond_angle_deg": [98, 133]}, "at_the_core": {"ang_from_the_core's_middle": 2.1, "side": "the extra half-plane's (compressed)", "clean_site's_Voronoi_volume_percent_over_the_crystal's": 1.9, "clean_site's_neighbours": {"As": 3, "Ga": 1}, "electron's_potential_energy_at_the_clean_site_over_the_far_atoms'_eV": 0.92, "nearest_atoms": "3 As + 1 Ga at 2.43–2.51 Å", "ang_off_its_site": 0.05, "host_atoms_that_moved_over_0.3_bonds": 0, "Lowdin_charge_e": 0.16, "moment_added_to_the_cell_muB": 0.0, "charge_correction_eV": 0.05, "atoms": ["Ge 0.00 0.00 0.00", "As 1.64 1.80 0.00", "As 0.60 -1.24 -2.01", "As 0.60 -1.24 2.01", "Ga -2.51 -0.02 0.00", "Ga -1.23 -2.78 -2.00", "Ga -1.23 -2.78 2.01", "As -3.03 -1.24 -2.03", "As -3.03 -1.24 2.03", "Ga 3.87 0.44 0.00", "Ga 1.18 3.20 2.02", "Ga 1.18 3.20 -2.02", "Ga -0.02 0.09 -4.02", "Ga -0.02 0.09 4.02", "Ga 2.58 -2.59 1.98", "Ga 2.58 -2.59 -1.99", "As -1.22 -4.10 0.00"]}, "in_the_perfect_crystal": {"nearest_atoms": "4 As at 2.46 Å", "ang_off_its_site": 0.0, "host_atoms_that_moved_over_0.3_bonds": 0, "Lowdin_charge_e": 0.25, "moment_added_to_the_cell_muB": 0.0, "charge_correction_eV": 0.06, "atoms": ["Ge 0.00 0.00 0.00", "As 0.00 2.46 0.00", "As -2.32 -0.82 0.00", "As 1.16 -0.82 -2.01", "As 1.16 -0.82 2.01", "Ga -3.47 0.02 -2.03", "Ga -1.17 3.27 -2.03", "Ga -3.47 0.02 2.03", "Ga -1.18 3.27 2.03", "Ga 2.35 3.27 0.00", "Ga 1.15 -3.31 -1.99", "Ga 3.50 0.02 -1.99", "Ga 1.15 -3.30 1.99", "Ga 3.50 0.02 1.99", "Ga -0.03 0.02 -4.03", "Ga -2.30 -3.31 0.00", "Ga -0.03 0.02 4.03"]}}, "notes_on_the_results": {"doubts": ["In r²SCAN the clean cell would itself take up charge at that Fermi level, so the neutral line isn't the true reference there.", "So whatever happens over about 5 Å from a core may owe more to the cell than to a lone dislocation."]}, "run_times": ["r²SCAN relaxation of the host alone in the dipole's cell, with a search for lower electronic states, in our DFT code (560 atoms): 49 s on one H200.", "a search of a defect's sites and shapes, with the learned potential PET-MAD, 2 runs (560 to 576 atoms): 198 to 221 s each on 16 vCPUs (AMD EPYC).", "r²SCAN relaxation of the defect in the dipole's cell, with a search for lower electronic states, in our DFT code, 9 runs (560 atoms): 45 to 71 s each on one H100.", "relaxations with a learned potential, and not DFT, 6 runs (560 to 576 atoms): 2 to 10 s each on one shared H100.", "HSE06 single point of the defect in the dipole's cell, with a search for lower electronic states, in our DFT code (560 atoms): 92 s on one H100.", "HSE06 single point of the host alone in the dipole's cell, with a search for lower electronic states, in our DFT code (560 atoms): 83 s on one H200.", "r²SCAN relaxation of carriers that the clean core traps, in the dipole's cell, with a search for lower electronic states, in our DFT code, 2 runs (560 atoms): 45 to 52 s each on one H200.", "HSE06 single point of carriers that the clean core traps, in the dipole's cell, with a search for lower electronic states, in our DFT code (560 atoms): 82 s on one H200.", "dielectric-dependent r²SCAN hybrid single point of the defect in the dipole's cell, with a search for lower electronic states, in our DFT code (560 atoms): 117 s on one H100.", "dielectric-dependent r²SCAN hybrid single point of the host alone in the dipole's cell, with a search for lower electronic states, in our DFT code (560 atoms): 116 s on one H200.", "r²SCAN relaxation of the host alone in the perfect supercell, with a search for lower electronic states, in our DFT code (576 atoms): 41 s on one H100.", "r²SCAN relaxation of the defect in the perfect supercell, with a search for lower electronic states, in our DFT code, 6 runs (576 atoms): 44 to 150 s each on one H100.", "HSE06 single point of the defect in the perfect supercell, with a search for lower electronic states, in our DFT code, 2 runs (576 atoms): 98 to 116 s each on one H100.", "HSE06 single point of the host alone in the perfect supercell, with a search for lower electronic states, in our DFT code (576 atoms): 87 s on one H200.", "dielectric-dependent r²SCAN hybrid single point of the defect in the perfect supercell, with a search for lower electronic states, in our DFT code (576 atoms): 123 s on one H100.", "dielectric-dependent r²SCAN hybrid single point of the host alone in the perfect supercell, with a search for lower electronic states, in our DFT code (576 atoms): 114 s on one H200."]}